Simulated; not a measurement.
{"material": "amorphous Si₄₀Se₅₂Te₈", "nominal_atomic_percent": {"Se": 52.0, "Si": 40.0, "Te": 8.0}, "how_its_cells_were_made": "A learned potential (a NEP) cooled 6 melts of about 100 atoms (starting temperature 1200 K) at 0.7 K/ps, under 0.3 GPa, and another, PET-MAD, annealed them. VASP, in r²SCAN+rVV10 without spin, then relaxed each glass's atoms and volume at 0 K. The melts were cooled under a load, which was chosen to bring six trial glasses near their measured densities. So fast a quench leaves more disorder than a real glass has, and the composition may really crystallise or unmix.", "cell": "Number 5 of 6. One cell's values scatter about the glass's.", "atoms_in_the_cell": {"Se": 52, "Si": 40, "Te": 8}, "structure": {"method": "A learned potential's quench, last relaxed in r²SCAN+rVV10 by our DFT code.", "cubic_cell_side_angstrom": 14.585, "positions_angstrom": {"Se": [[0.3, 7.73, 2.06], [1.11, 7.07, 12.33], [10.41, 4.62, 2.47], [4.43, 14.49, 5.2], [3.54, 13.76, 1.78], [3.82, 14.34, 12.57], [2.55, 5.3, 2.24], [10.22, 11.6, 3.23], [5.27, 3.91, 7.93], [11.4, 5.65, 6.24], [7.78, 8.67, 2.48], [6.52, 8.27, 13.46], [10.16, 8.56, 9.43], [0.17, 9.87, 10.29], [2.17, 2.64, 6.09], [1.38, 1.71, 2.1], [13.12, 2.84, 11.67], [13.35, 11.07, 0.96], [10.19, 3.7, 9.29], [4.93, 13.34, 8.87], [5.17, 2.64, 2.33], [6.94, 10.34, 10.07], [13.73, 4.34, 0.43], [8.41, 3.52, 6.11], [12.97, 13.38, 10.73], [7.41, 5.19, 1.02], [11.56, 12.61, 6.58], [12.77, 6.26, 9.89], [1.31, 12.95, 9.31], [8.57, 0.39, 8.22], [2.12, 5.29, 8.78], [13.88, 10.55, 4.3], [6.39, 11.7, 0.5], [8.51, 14.48, 4.7], [10.06, 4.35, 13.22], [5.28, 6.79, 10.21], [13.96, 4.27, 3.89], [5.94, 2.68, 13.24], [11.47, 8.03, 2.38], [3.71, 10.09, 11.11], [10.95, 8.86, 5.86], [7.52, 7.85, 7.3], [4.14, 7.19, 6.42], [8.84, 1.53, 0.75], [13.81, 3.54, 8.07], [9.9, 0.96, 11.49], [1.14, 12.38, 13.32], [11.46, 1.81, 6.26], [11.44, 13.53, 14.2], [9.6, 10.29, 14.58], [0.57, 13.96, 5.72], [3.45, 10.03, 2.07]], "Si": [[0.48, 10.36, 14.2], [11.09, 10.07, 10.86], [13.19, 5.76, 7.69], [3.06, 3.32, 8.1], [13.21, 11.29, 7.54], [12.92, 11.19, 9.9], [2.82, 7.47, 13.84], [11.16, 2.38, 12.8], [3.15, 12.9, 14.27], [2.49, 0.39, 6.37], [3.51, 1.43, 1.34], [10.35, 11.0, 5.45], [11.06, 1.09, 0.2], [4.4, 9.11, 13.11], [8.4, 9.62, 8.45], [8.37, 11.21, 6.68], [3.46, 5.25, 0.1], [9.85, 9.61, 2.16], [13.33, 9.36, 2.44], [12.4, 4.0, 9.82], [13.17, 9.38, 6.14], [5.52, 13.22, 6.71], [7.46, 9.71, 0.44], [11.04, 13.62, 11.94], [4.31, 10.9, 0.1], [10.49, 3.74, 7.02], [1.84, 8.9, 0.87], [12.48, 3.67, 2.24], [2.89, 14.35, 8.59], [9.2, 3.77, 0.69], [0.74, 3.92, 2.05], [5.14, 9.02, 9.67], [3.88, 1.78, 13.64], [4.27, 5.91, 8.34], [9.23, 1.38, 6.25], [5.42, 8.8, 7.34], [7.83, 13.5, 6.68], [5.55, 3.99, 0.47], [0.82, 12.15, 7.19], [14.39, 9.01, 12.38]], "Te": [[5.93, 10.77, 5.74], [11.94, 8.54, 12.7], [2.4, 10.42, 6.51], [2.62, 1.79, 10.01], [9.38, 11.86, 11.37], [0.19, 7.49, 6.72], [2.24, 3.68, 13.1], [12.36, 1.16, 2.33]]}}, "density": {"method": "The volume that VASP's r²SCAN+rVV10 gave after the learned potential's quench.", "known_error": "It was about 4% under the measured density in 32 chalcogenide glasses and films.", "g_per_cm3": 3.35}, "thermal_conductivity": {"method": "Calculated by the harmonic theory of Allen and Feldman, in r²SCAN+rVV10 without spin, by our plane-wave PAW DFT code. That relaxed the cell's atoms again at its volume, to 0.003 eV/Å, and found its force constants by perturbation theory, at 300 eV and Γ. They were interpolated to 4×4×4 wavevectors, with the long-ranged forces of the Born charges. A mode's diffusivity sums its couplings to the others by the heat flux, and we gave that sum's delta function a Gaussian's standard deviation of 0.53 meV, which is four spacings of the lower half of the modes. The modes have Bose–Einstein statistics, and the structure is frozen at every temperature. Anharmonicity, the long free paths of sound waves, any electrons' heat and a film's interfaces are left out.", "known_error": "It usually reads low, and it failed its check on changes. For about 35 chalcogenide glasses and films at room temperature, it gave a median of about 0.75 of the measured value, and 0.6 to 1.15 for eight in ten. Most bulk selenides read about 0.7, as did Ge₂Sb₂Te₅, the best-measured film, while one laboratory's films and two Te-rich glasses mostly read high. It followed the changes among bulk Ge–Ga–Se glasses, but among like tellurides it did worse than assuming none. Other temperatures are unchecked, and many such glasses soften or crystallise below 600 K.", "at_300_k_w_per_m_k": 0.166, "along_x_y_and_z_at_300_k_w_per_m_k": [0.204, 0.186, 0.108], "by_temperature_w_per_m_k": {"100 K": 0.131, "150 K": 0.146, "200 K": 0.156, "250 K": 0.162, "300 K": 0.166, "400 K": 0.171, "500 K": 0.173, "600 K": 0.175}}, "dielectric_response": {"method": "Perturbation theory in r²SCAN+rVV10 by our DFT code, on one shifted k-point, with the ions' part from the harmonic modes at Γ. One soft mode can dominate that part in a cell.", "known_error": "These weren't checked against measurements, and defect levels in a quenched cell's gap can inflate them. In 99 chalcogenide cells the electronic constant was a median 6% above that of a method in VASP, and the static one 9%. In this cell, the program warned that the k-points may be too few for this response.", "electronic_dielectric_constant": 5.31, "static_dielectric_constant": 6.95, "mean_born_charges_e": {"Se": -1.23, "Si": 1.76, "Te": -0.78}}, "run_times": ["r²SCAN+rVV10 relaxation, perturbation theory with a field and Allen–Feldman sums in our DFT code (100 atoms): 794 s on 16 vCPUs (AMD EPYC)."]}